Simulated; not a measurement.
{"formula": "Ag2CuZnF6", "space_group": "P2_1/c", "property": "magnetic ground state among collinear orders", "method": {"name": "r²SCAN", "program": "dft", "known_error": "On insulators without a U in our tests, it told rightly whether a magnet has a net moment or is an antiferromagnet in 124 of 135, missed measured ordered moments by 0.4 μB on average, and gave an order to 9 of 22 that really have none. Its competing phases and elements may have used one too. Put on one zero, their energies agreed within 0.13 meV per atom in nine of ten, but about one magnetic run in fifty ended in another state."}, "notes": ["The moments are spins alone, and a site's is that within a sphere whose radius is about 0.4 of its atom's shortest bond.", "A label such as F1 counts that element's sites, in the structure's order."], "caution": "Some of these results are doubtful; see the notes after them.", "values": {"magnetic_order": "antiferromagnetic", "kind_of_order_is_decided_in_this_method": true, "net_moment_μB_per_formula_unit": 0.0, "site_moments_μB": {"Cu": [0.77, -0.77], "F1": [0.05, -0.05], "F2": [0.05, -0.05]}, "list_of_orders": [{"order": "the ground state's order (spins opposed in all of the Cu–Cu pairs at 5.44 Å, all at 5.46 Å and half at 5.68 Å)", "energy_meV_per_magnetic_atom": -1.4}, {"order": "spins opposed in none of the Cu–Cu pairs at 5.44 Å, all at 5.46 Å and half at 5.68 Å", "energy_meV_per_magnetic_atom": -0.7}, {"order": "spins opposed in all of the Cu–Cu pairs at 5.44 Å, none at 5.46 Å and none at 5.68 Å", "energy_meV_per_magnetic_atom": -0.3}, {"order": "spins opposed in all of the Cu–Cu pairs at 5.44 Å, none at 5.46 Å and half at 5.68 Å", "energy_meV_per_magnetic_atom": -0.2}, {"order": "parallel spins", "energy_meV_per_magnetic_atom": 0}]}, "structure": {"cell": {"a": 5.436, "b": 5.457, "c": 9.955, "beta": 122.6}, "sites": [["Ag", "4e", 0.241, 0.0339, 0.7496], ["Cu", "2a", 0, 0, 0], ["Zn", "2d", 0.5, 0, 0.5], ["F", "4e", 0.1559, 0.2097, 0.4646], ["F", "4e", 0.253, 0.6934, 0.4631], ["F", "4e", 0.3381, 0.0153, 0.2692]], "relaxed_in": "r²SCAN", "starting_structure": "a calculated one from the Alexandria database"}, "ground_state": {"method": "r²SCAN", "program": "dft", "energy_above_hull_meV_per_atom": 8}, "notes_on_the_results": {"notes": ["By their coarse meshes of k-points, the list's energies can be several meV off.", "Spins are opposed in all of the Cu–Cu pairs at 5.44 Å and in all at 5.46 Å. The spins form alternating (1 1 −1) layers, 3.9 Å apart.", "This is the lowest state found from nine collinear starts. The list's distances and energies, per Cu, are from rougher runs with fewer k-points, on the structure relaxed from parallel spins. With the full k-points, and relaxed only where that promised a gain, this state lies 1.4 meV per Cu below parallel spins. Relaxing this order promised next to no gain, so its structure is the one to which the parallel start relaxed. The list leaves out further states, from −0.1 up.", "Without a U, the gap in r²SCAN of a compound with moments on an open d shell can be several times too narrow."]}}